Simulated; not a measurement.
{"formula": "In2CrF5", "space_group": "P-1", "property": "a calculation that gave no result", "of": {"calculation": "magnetocrystalline anisotropy", "settings": {"functional": "r2SCAN", "self-consistent": false}}, "method": {"name": "magnetocrystalline anisotropy, for the crystal as relaxed in r²SCAN+U (U = 1 eV on Cr)", "program": "dft"}, "notes": ["The remaining notes are on the crystal's structure and ground state.", "In our tests on five chlorides and bromides, the gap in r²SCAN with a U was up to 1.5 eV too narrow. We have tested no fluoride, whose gap may be several eV too narrow.", "r²SCAN+U can choose the wrong magnetic order, or give one to a crystal that really has none."], "caution": "The crystal's structure or ground state is in some doubt; see the notes after the results.", "structure": {"cell": {"a": 5.46, "b": 7.249, "c": 7.869, "alpha": 112.44, "beta": 105.66, "gamma": 99.53}, "sites": [["In", "2i", 0.3159, 0.1091, 0.6674], ["In", "2i", 0.3806, 0.6386, 0.6809], ["Cr", "1a", 0, 0, 0], ["Cr", "1c", 0, 0.5, 0], ["F", "2i", 0.1353, 0.3819, 0.7964], ["F", "2i", 0.1384, 0.773, 0.0149], ["F", "2i", 0.1623, 0.1577, 0.2769], ["F", "2i", 0.3222, 0.1284, 0.982], ["F", "2i", 0.3377, 0.5576, 0.1966]], "relaxed_in": "r²SCAN+U (U = 1 eV on Cr)", "starting_structure": "a guess, made by putting other elements into another crystal's structure, and relaxing or resizing it with learned potentials"}, "ground_state": {"method": "r²SCAN+U", "program": "dft", "energy_above_hull_meV_per_atom": 9, "magnetic_order": "ferromagnetic", "kind_of_order_is_decided_in_this_method": false}, "notes_on_the_results": {"notes": ["The anisotropy is not settled, since spin–orbit coupling cants the spins or mixes the levels too strongly for second variation to hold. Second variation gives K = 1.05 MJ/m³, which isn't given as a value. Spin–orbit coupling is added to the collinear state by second variation. In r²SCAN the spin moments within atomic spheres are Cr1 2.37, Cr2 2.41 μB. This calculation leaves out the U, so its moments and gap differ from the ground state's. The net spin moment gives μ₀M = 0.26 T. Without spin–orbit coupling, and on a rough k-mesh, the gap is about 0.8 eV. The finest k-mesh has 640 points, with 148 empty bands and a smearing of 0.05 eV.", "The remaining notes are on the crystal's structure and ground state.", "The magnetic order is undecided, since the lowest states are too close to rank with confidence.", "The gap depends on the order: in r²SCAN+U and on the same k-points, another state, with opposed spins and no net moment, has a gap that is 0.12 eV wider."]}, "run_times": {"this_calculation": ["r²SCAN single point with force-theorem magnetic anisotropy, 2 runs (16 atoms, 80 k-points, spin-polarised): 75 s and 3.7 min (640-point k-mesh for the non-self-consistent bands) on 16 vCPUs (AMD EPYC).", "pymatgen, Ewald sums of magnetic dipoles: 2 s on 4 vCPUs (AMD EPYC).", "Together these used 79 vCPU-minutes."]}}